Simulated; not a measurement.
{"formula": "RbAlCl4", "space_group": "Pnma", "property": "effective masses", "method": {"name": "r²SCAN+rVV10 without spin–orbit coupling or phonons, as the bare bands' conductivity masses, averaged over each edge's carriers at 300 K", "program": "The DFT code and BoltzTraP2 26.3.1", "known_error": "We have no test on bands as narrow as its holes', whose masses depend strongly on the functional, and whose real carriers often hop as small polarons, while in our tests the electrons' masses of 12 semiconductors were 8% off HSE06's."}, "notes": ["A carrier's mass is the harmonic mean over directions.", "The distance to the next band is the least at one k-point, among the states within 0.1 eV of the edge.", "The remaining notes are on the crystal's structure and ground state.", "The gap of a halide in r²SCAN+rVV10 is typically 25 to 35% too narrow, by our tests."], "structure": {"cell": {"a": 10.961, "b": 6.966, "c": 9.16}, "sites": [["Rb", "4c", 0.1826, 0.25, 0.1771], ["Al", "4c", 0.0696, 0.25, 0.6892], ["Cl", "4c", 0.2278, 0.25, 0.5526], ["Cl", "4c", 0.4035, 0.25, 0.933], ["Cl", "8d", 0.0774, 0.002, 0.8276]], "relaxed_in": "r²SCAN+rVV10", "starting_structure": "a calculated one from the Materials Project"}, "values": {"electron_mass_mₑ": 0.43, "electron_density_of_states_mass_mₑ": 0.42, "effective_density_of_conduction_states_at_300_K_per_cm3": 6.9e+18, "conduction_bottom_at": "Γ", "distance_to_the_next_conduction_band_eV": 0.94, "hole_mass_mₑ": 4.6, "hole_masses_by_direction_mₑ": {"along b": 1.9, "along c": 12, "along a": 36}, "hole_density_of_states_mass_mₑ": 9.0, "effective_density_of_valence_states_at_300_K_per_cm3": 6.8e+20, "valence_top_at": "Γ", "distance_to_the_next_valence_band_eV": 0.0}, "ground_state": {"method": "r²SCAN+rVV10", "program": "dft", "energy_above_hull_meV_per_atom": 0, "magnetic_order": "none"}, "run_times": {"this_property": ["r²SCAN+rVV10 single point with band energies, 6 runs (24 atoms, 16 k-points): from 21 s (bands at 31 k-points) to 57 s (bands at 320 k-points) on 16 vCPUs (Intel Xeon), summing to 4.3 min.", "BoltzTraP2, band interpolation and Boltzmann transport (24 atoms, 15 bands, 297 irreducible k-points): 8 s on 4 vCPUs (AMD EPYC).", "Together these used 70 vCPU-minutes."]}}